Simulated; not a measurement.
{"formula": "LaAuS2", "space_group": "P2_1/m", "property": "band gap under pressure", "method": {"name": "r²SCAN+rVV10, from cells of slightly less and more volume with the shape and atoms relaxed, at 0 K", "program": "dft", "known_error": "In our tests of r²SCAN on nine mostly stiff crystals without moments, the gap's dE/d ln V was on average 1.0 eV from the measured one and its dE/dP 7 meV per GPa, though a soft crystal's error per GPa can be many times that."}, "notes": ["The slopes leave out spin–orbit coupling, which can change them.", "The remaining notes are on the crystal's structure and ground state.", "The gap in r²SCAN+rVV10 is typically 20 to 30% too narrow, by our tests."], "caution": "The crystal's structure or ground state is in some doubt; see the notes after the results.", "structure": {"cell": {"a": 4.414, "b": 5.676, "c": 8.832, "beta": 88.1}, "sites": [["La", "2e", 0.2339, 0.25, 0.6387], ["Au", "2a", 0, 0, 0], ["S", "2e", 0.7539, 0.25, 0.4249], ["S", "2e", 0.7172, 0.25, 0.8525]], "relaxed_in": "r²SCAN+rVV10", "starting_structure": "a calculated one from the Alexandria database"}, "values": {"gap_slope_with_pressure_meV_per_GPa": -105, "gap_slope_with_log_volume_eV": 3.14, "least_direct_gap_slope_with_log_volume_eV": 1.36, "hydrostatic_bulk_modulus_GPa": 30.0}, "ground_state": {"method": "r²SCAN+rVV10", "program": "dft", "energy_above_hull_meV_per_atom": 140, "band_gap_eV": 1.27, "band_gap_with_spin_orbit_eV": 1.18, "magnetic_order": "none"}, "notes_on_the_results": {"notes": ["With 2% less and more volume (steps of 0.02 in ln V), and the shape and atoms relaxed, the pressure changes by +0.65 and −0.55 GPa, which is a bulk modulus of 30.0 GPa. Each 1% of volume changes a by 0.21%, b by 0.05% and c by 0.72%, and the angles too.", "The r²SCAN+rVV10 gap changes by −62 meV when squeezed and by +63 meV when stretched, so dE/d ln V is 3.14 eV and dE/dP is −104.7 meV per GPa.", "The least direct gap changes by −26 meV when squeezed and by +28 meV when stretched, so its dE/d ln V is 1.36 eV and its dE/dP is −45.3 meV per GPa.", "The remaining notes are on the crystal's structure and ground state.", "The crystal's relaxation moved far from the starting structure.", "Another structure of this formula, one from Alexandria in space group Pnnm, lies 82 meV per atom below the crystal."]}, "run_times": {"this_property": ["r²SCAN+rVV10 relaxation in a fixed cell, 7 runs (8 atoms, 180 k-points, 4 steps): 13 to 24 s each on 16 vCPUs (Intel Xeon), summing to 2.0 min.", "r²SCAN+rVV10 single point with band energies, 2 runs (8 atoms, 40 k-points, bands at 90 k-points): 11 to 15 s each on 16 vCPUs (Intel Xeon).", "r²SCAN+rVV10 single point with band energies (8 atoms, 40 k-points, bands at 43 k-points): 17 s on 4 vCPUs (Intel Xeon).", "Together these used 40 vCPU-minutes."]}}